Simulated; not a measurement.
{"formula": "ZrPdPb", "space_group": "F-43m", "property": "effective masses", "method": {"name": "r²SCAN without spin–orbit coupling or phonons, as the bare bands' conductivity masses, averaged over each edge's carriers at 300 K", "program": "The DFT code and BoltzTraP2 26.3.1", "known_error": "In our tests against HSE06 with spin–orbit coupling, r²SCAN's mean masses were 8% off for the electrons of 12 semiconductors and 13% off for the holes of nine, which were mostly too light."}, "notes": ["The distance to the next band is the least at one k-point, among the states within 0.1 eV of the edge.", "Spin–orbit coupling on its heavy atoms can change the masses markedly.", "Spin–orbit coupling splits a degenerate valence top, and in our tests on nine cubic crystals made the holes' density-of-states mass 1.8 times lighter.", "The remaining notes are on the crystal's structure and ground state.", "Without spin–orbit coupling, the gap in r²SCAN of a compound of Pb, Bi or Po can be far wider than the real one, as it is in PbTe and Bi₂Te₃."], "values": {"electron_mass_mₑ": 0.56, "electron_density_of_states_mass_mₑ": 1.5, "effective_density_of_conduction_states_at_300_K_per_cm3": 4.8e+19, "conduction_bottom_at": "X", "distance_to_the_next_conduction_band_eV": 0.98, "hole_mass_mₑ": 0.69, "hole_density_of_states_mass_mₑ": 2.1, "effective_density_of_valence_states_at_300_K_per_cm3": 7.6e+19, "valence_top_at": "Γ", "distance_to_the_next_valence_band_eV": 0.0}, "structure": {"cell": {"a": 6.439}, "sites": [["Zr", "4a", 0, 0, 0], ["Pd", "4c", 0.25, 0.25, 0.25], ["Pb", "4b", 0.5, 0.5, 0.5]], "relaxed_in": "r²SCAN", "starting_structure": "a calculated one, made by putting other elements into a structure from the Materials Project or the Crystallography Open Database and relaxing it with the learned potential PET-OMat"}, "ground_state": {"method": "r²SCAN", "program": "dft", "energy_above_hull_meV_per_atom": 0, "magnetic_order": "none"}, "notes_on_the_results": {"notes": ["Three bands meet at the valence top, to within 5 meV."]}, "run_times": {"this_property": ["r²SCAN single point with band energies, 6 runs (3 atoms, 7×7×7 k-mesh): from 5 s (bands at 182 k-points) to 15 s (bands at 320 k-points) on 4 vCPUs (AMD EPYC), summing to 47 s.", "BoltzTraP2, band interpolation and Boltzmann transport (3 atoms, 4 bands, 514 irreducible k-points): 23 s on 4 vCPUs (AMD EPYC).", "Together these used 4.7 vCPU-minutes."]}}